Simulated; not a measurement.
{"formula": "CaZnSi2O6", "space_group": "C2/c", "property": "relaxed structure and formation energy", "method": {"name": "r²SCAN", "program": "dft", "known_error": "On oxides and halides in our tests, it missed measured formation enthalpies by 0.07 eV per atom and volumes by 1% on average. Its competing phases and elements may have used any of our builds. Put on one zero, their energies agreed within 0.13 meV per atom in nine of ten, but about one magnetic run in fifty ended in another state."}, "notes": ["A learned potential took the relaxation's first steps, and DFT finished it. No distortion of lower symmetry was looked for, except any that an order of spins or orbitals brings, so the crystal may be unstable against one.", "The hull is built from a list of measured and predicted phases of these elements, in the same method. Most of those were relaxed by a learned potential and then loosely by DFT, which in a few left the potential's cell as it was.", "A label such as O1 counts that element's sites, in the structure's order.", "The formation energy is relative to fcc Ca, hcp Zn, diamond Si and O₂ molecules.", "Our list of phases has no other structure of this formula, so none was compared.", "The gap in r²SCAN is typically 20 to 30% too narrow, by our tests."], "structure": {"cell": {"a": 9.815, "b": 8.95, "c": 5.256, "beta": 105.93}, "sites": [["Ca", "4e", 0, 0.2009, 0.25], ["Zn", "4e", 0, 0.5943, 0.25], ["Si", "8f", 0.2136, 0.0927, 0.7699], ["O", "8f", 0.1164, 0.4111, 0.1439], ["O", "8f", 0.1396, 0.2492, 0.6775], ["O", "8f", 0.1499, 0.0186, 0.005]], "relaxed_in": "r²SCAN", "before_relaxation": {"source": "a measured one from the Crystallography Open Database", "space_group": "C2/c", "cell": {"a": 9.795, "b": 8.978, "c": 5.251, "beta": 106.03}, "sites": [["Ca", "4e", 0, 0.2009, 0.25], ["Zn", "4e", 0, 0.5945, 0.25], ["Si", "8f", 0.2135, 0.0926, 0.7705], ["O", "8f", 0.1166, 0.4112, 0.1442], ["O", "8f", 0.1397, 0.248, 0.678], ["O", "8f", 0.1498, 0.0188, 0.0063]]}}, "values": {"formation_energy_eV_per_atom": -2.874, "energy_above_hull_meV_per_atom": 10, "cohesive_energy_eV_per_atom": 5.87, "band_gap_eV": 4.98, "gap_is_direct": false, "least_direct_gap_eV": 5.07, "density_g_per_cm3": 3.85, "volume_Å3_per_atom": 11.1, "magnetic_order": "none", "dimensions_of_bonding": 3, "is_polar": false, "nearest_neighbours_Å": {"Si–O": 1.59, "Zn–O": 2.07, "Ca–O": 2.33}, "neighbours": {"Ca": "8 O at 2.33 to 2.74 Å", "Zn": "6 O (4 at 2.07 and 2 at 2.16 Å) [ZnO₆ octahedron, angles 81 to 95°]", "Si": "4 O at 1.59 to 1.69 Å [SiO₄ tetrahedron, angles 103 to 117°]", "O1": "1 Si at 1.61 Å, 2 Zn at 2.07 and 2.16 Å and 1 Ca at 2.35 Å", "O2": "1 Si at 1.59 Å, 1 Zn at 2.07 Å (Si–O–Zn 144°) and 1 Ca at 2.33 Å", "O3": "2 Si at 1.67 and 1.69 Å (136° apart) and 2 Ca at 2.60 and 2.74 Å"}, "shortest_distances_of_other_pairs_Å": {"Ca–Si": 3.11, "Si–Si": 3.11, "Zn–Zn": 3.12, "Ca–Zn": 3.2, "Zn–Si": 3.22}, "lowest_mixture_of_other_formulas": [{"formula": "CaSiO3", "space_group": "P-1", "share_of_atoms": 0.5, "formation_energy_eV_per_atom": -3.277, "structure_is_from": "the Materials Project"}, {"formula": "Zn2SiO4", "space_group": "R-3", "share_of_atoms": 0.35, "formation_energy_eV_per_atom": -2.263, "structure_is_from": "the Materials Project"}, {"formula": "SiO2", "space_group": "P3_221", "share_of_atoms": 0.15, "formation_energy_eV_per_atom": -3.021, "structure_is_from": "the Materials Project"}], "energy_above_that_mixture_meV_per_atom": 10}, "measured": ["Measured at 298 K: a = 9.795 Å, b = 8.978 Å, c = 5.251 Å and β = 106.03° (Redhammer and Roth, Acta Crystallographica C, 2005; COD 2014614). The relaxed volume is the same. In the measured cell, the relaxed fractional coordinates put every atom within 0.02 Å of its measured place.", "The measured bulk modulus is 109.6 GPa, by high-pressure x-ray diffraction, on a single crystal (Nestola et al., American Mineralogist, 2010).", "Measured: volume 11.10 Å³/atom (298 K, diffraction).", "Measured: volume 11.18 Å³/atom (diffraction)."], "notes_on_the_results": {"notes": ["Through its 8 O, Ca shares edges with 2 Ca, 3 Zn and 4 Si, and corners with 4 Si. Through its 6 O, Zn shares edges with 3 Ca and 2 Zn, and corners with 6 Si. Through its 4 O, Si shares edges with 2 Ca, and corners with 2 Ca, 3 Zn and 2 Si (Si–O–Si 136°).", "The relaxed crystal is itself among the listed phases, one from the Materials Project, and the Materials Project or the COD lists a sample in its space group.", "No moments survive from a start with parallel spins.", "The band gap is indirect, from a point near k = (0, 0.61, 0) to Γ. The least direct gap lies at Γ. Here k is in the reciprocal axes of the conventional cell."]}, "run_times": {"relaxation_and_ground_state": ["r²SCAN single point (20 atoms, 45 k-points, spin-polarised): 12 s on 4 vCPUs (AMD EPYC).", "r²SCAN single point (20 atoms, 168 k-points): 8 s on 16 vCPUs (AMD EPYC).", "r²SCAN relaxation (20 atoms, 45 k-points, 5 steps): 8 s on 16 vCPUs (AMD EPYC).", "r²SCAN single point with band energies (20 atoms, 45 k-points, bands at 106 k-points): 9 s on 16 vCPUs (AMD EPYC).", "r²SCAN single point with band energies (20 atoms, 45 k-points, bands at 15 k-points): 11 s on 4 vCPUs (AMD EPYC).", "Together these used 8.2 vCPU-minutes."]}}